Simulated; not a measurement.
{"formula": "Ti2PdZn3", "space_group": "Cmmm", "property": "orbital make-up of the electronic states", "method": {"name": "r²SCAN, with Löwdin's projections of the states", "program": "our DFT code", "known_error": "In our tests on 61 crystals, our DFT code and VASP agreed within 0.05 eV on a centre and 1 point on a share nine times in ten, but another choice of orbitals often changes a share by 10 to 60% of itself, and typically moves a centre by 0.1 eV, or by 0.3 for an early metal's d and 0.7 for a metal's p."}, "notes": ["Our DFT code projects the states on free atoms' orbitals, made orthogonal by Löwdin's method, and our own script averages over energy, so counts and shares are approximate.", "A shell's centre is the mean energy of the middle 80% of its filled states, over all its element's atoms, and its marks are the means around their 10% and 90% points. Its count includes its share of the bonds, so a formally empty shell has one too.", "In our tests against measurement (in arXiv:1505.05245 and arXiv:2007.11150), r²SCAN put the d states of Zn and Cd 1.6 to 3.2 eV too high.", "Energies are from the Fermi level, and states are counted down to −12 eV, or −17 for Ti 3d and Zn 3d. A shell may have gaps between its marks, so its centre is a mean and needn't be a level. Weight in a distant band can pull a mark far out, and the centre too.", "Densities of states are of both spins, and are converged to about 5%, except beside narrow peaks and in dips. Those at the Fermi level are averaged over about 0.1 eV, so beside a steep edge they take in its tail.", "The rest of the states lies in shells that aren't named, such as most elements' outer s, or in no orbital, as between the atoms. Most metals' empty p shells aren't projected on, so their neighbours' counts and shares take in part of that weight.", "The remaining notes are on the crystal's structure and ground state.", "r²SCAN can give a metal moments that are too large, or that the real one lacks, and can choose the wrong order."], "caution": "The crystal's structure or ground state is in some doubt; see the notes after the results.", "structure": {"cell": {"a": 3.994, "b": 12.12, "c": 7.39}, "sites": [["Ti", "2a", 0, 0, 0], ["Ti", "2d", 0, 0, 0.5], ["Ti", "4i", 0, 0.336, 0], ["Pd", "4j", 0, 0.3414, 0.5], ["Zn", "4l", 0, 0.5, 0.255], ["Zn", "8n", 0, 0.1715, 0.263]], "relaxed_in": "r²SCAN", "starting_structure": "a calculated one from the Alexandria database"}, "values": {"filled_shells": {"Ti 3d": {"electrons_per_atom": 3.2, "centre_eV": -1.64, "lower_mark_eV": -4.7, "upper_mark_eV": -0.4}, "Pd 4d": {"electrons_per_atom": 9.5, "centre_eV": -3.47, "lower_mark_eV": -5.4, "upper_mark_eV": -2.1}, "Zn 3d": {"electrons_per_atom": 9.9, "centre_eV": -7.44, "lower_mark_eV": -7.8, "upper_mark_eV": -7.0}}, "states_at_the_fermi_level_per_eV_per_atom": 0.42, "mean_states_per_eV_per_atom_in_ranges_from_the_fermi_level": {"−1.5 to 0 eV": 0.61, "−0.3 to 0 eV": 0.45, "0 to 0.3 eV": 0.46, "0 to 1.5 eV": 0.77}, "shares_at_the_fermi_level_percent": {"Ti 3d": 65, "Pd 4d": 7, "Zn 3d": 1, "the rest": 26}, "states_at_the_fermi_level_per_eV_per_atom_of_its_element": {"Ti 3d": 0.83, "Pd 4d": 0.18, "Zn 3d": 0.011}}, "ground_state": {"method": "r²SCAN", "program": "our DFT code", "energy_above_hull_meV_per_atom": 65, "magnetic_order": "ferromagnetic", "kind_of_order_is_decided_in_this_method": false}, "notes_on_the_results": {"notes": ["Within 1.5 eV of the Fermi level the density of states, per eV and atom and averaged over about 0.1 eV, is highest (1.00) at +0.70 eV. Within 1.5 eV of the Fermi level it is lowest (0.42) at the Fermi level.", "The remaining notes are on the crystal's structure and ground state.", "Another structure of this formula, one from Alexandria in space group Fmmm, lies 11 meV per atom below the crystal.", "The magnetic order is undecided, since the lowest states are too close to rank with confidence."]}, "run_times": {"this_property": ["Our DFT code, r²SCAN single point with density of states (12 atoms, 405 k-points, 2,601-point k-mesh for the density of states, spin-polarised): 2.1 min on 16 vCPUs (Intel Xeon)."]}}